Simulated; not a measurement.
{"material": "amorphous SiO₂/largely crystalline HfO₂ with an oxide layer of 75% In and 25% Sr", "family": "dipole layers between amorphous silica and largely crystalline hafnia", "design": {"dopant": "In", "codopant": "Sr", "share": 25}, "added_cations_1e14_per_cm2": {"In": 5.44, "Sr": 1.81}, "method": "Learned potentials made this structure. NEP89 quenched the two films, and PET-MAD relaxed them, and then, with every mass set to 25 u, melted the middle of the stack at 5000 K, held it at 3200 K for 4.5 ps, cooled it to 1400 K in 9 ps and then to 100 K, and relaxed it. r²SCAN at 500 eV (PAW, Γ point, dipole correction) then relaxed it for up to 12 steps, towards 0.12 eV/Å. Atoms tagged 0 stayed where the potentials put them, and those tagged 2 moved as one body. The undoped stacks' and crystalline oxides' values were calculated beforehand in the DFT code, with the same PAW files. A threshold shift is the vacuum step of a blank, which is the same stack with a layer of HfO₂, less this stack's.", "check_against_measurements": "This method missed its check: for six elements, differences between mean shifts were 0.32 V off, where 0.25 was allowed and predicting no change gives 0.44. That supports a large change's direction, and not its size. The other quantities are unchecked. No measured shift was compared for In. Measured with Sr alone, in other stacks: the most negative of five caps of unknown dose (Kirsch et al., Applied Physics Letters, 2008), whose shifts were 0.25 to 0.6 V in size (Sivasubramani et al., VLSI Symposium 2007).", "limits": "There is no silicon channel, gate metal or fixed charge, and the layer was put at the interface by hand. The potentials have no explicit long-range electrostatics. PET-MAD's energies favour large dipoles more than r²SCAN's do, so it probably exaggerates differences between layers. The slab's free faces can set its gap. The melt's height is fixed by an assumed volume for each oxide, which the added thickness mostly repeats.", "note": "This is one small glass. Its step scatters from glass to glass by 0.6 to 1.2 V, depending on the layer, so only the mean of many is a prediction. A state's shares are as the DFT code divides it among the atoms, and another division would give other shares.", "zero_of_the_shifts": "The blank only adds HfO₂ to HfO₂, which should shift nothing, yet its vacuum step lies 0.26 ± 0.05 V from that of the stack with no layer, for an unknown cause. So the zero of these shifts is unsure by about that much, and those from the blank were mostly more negative than the measured ones.", "threshold_shift_of_all_cells_V": {"mean": -0.549, "standard_error": 0.076, "cells": 127, "mean_from_the_stack_with_no_layer": -0.278}, "r2SCAN": {"vacuum_step_hafnia_less_silica_eV": -1.286, "slab_gap_eV": 3.102, "highest_filled_state_shares": {"O": 0.94, "Si": 0.05, "Hf": 0.0, "In": 0.0, "Sr": 0.01}, "lowest_empty_state_shares": {"O": 0.56, "Si": 0.04, "Hf": 0.04, "In": 0.35, "Sr": 0.01}, "threshold_shift_V": 0.538, "largest_force_left_eV_per_angstrom": 0.203, "dopants": {"In": {"effective_coordination_number": 4.38, "oxygen_bond_angstrom": 2.088, "share_of_its_oxygens_on_Si": 0.52, "share_of_its_oxygens_on_Hf": 0.48}, "Sr": {"effective_coordination_number": 5.45, "oxygen_bond_angstrom": 2.496, "share_of_its_oxygens_on_Si": 0.67, "share_of_its_oxygens_on_Hf": 0.33}}, "Si_O_Si_bridges": 41, "oxygens_on_one_Si": 14, "O_O_bonds": 0}, "structure_from_the_learned_potentials": {"cell_angstrom": [10.5, 10.5, 29.0], "elements": "O Si Si O Si Si O O O O O O O O Si Si O Si O O Si O Si O O O O O O O O O Si Si Si Si O Si O O O O O O O O O Si Si Si O O Si O Si Si Si O O Si O Si O O O O O O O O Si O O O O Hf O Hf Hf O O Hf O O Hf O O O O O O O O O Hf O O O O Hf Hf O Hf Hf Hf O O Hf O Hf O O Hf Hf Hf O Hf O Hf Hf O Hf O O O O O O O O O O O O Hf O O Hf O O Hf Hf O O In Sr O In In O O O In Sr O O O O O In In O O", "tags": "0011110101001001111010101000011110000011100111111000010001011110000010012121122121112112222211121212122112222122222112121111111221211112222112121111111111111111111", "positions_angstrom": [[3.792, 8.636, 7.716], [7.759, 6.128, 5.983], [9.572, 1.134, 9.442], [4.534, 9.483, 12.559], [10.399, 8.781, 8.928], [4.789, 9.772, 14.172], [2.529, 9.743, 5.787], [4.313, 5.089, 9.96], [0.84, 8.974, 7.59], [9.597, 7.412, 8.9], [9.82, 1.981, 8.119], [0.315, 0.647, 6.099], [0.718, 8.752, 10.342], [5.934, 2.507, 5.693], [5.158, 8.145, 8.457], [7.406, 0.86, 11.347], [8.586, 0.532, 15.243], [3.217, 0.976, 9.144], [2.942, 7.843, 11.35], [5.305, 6.587, 8.075], [1.49, 2.132, 11.202], [7.894, 6.068, 7.594], [5.159, 4.015, 10.946], [7.062, 10.428, 5.647], [5.871, 3.003, 9.913], [6.581, 5.103, 5.535], [7.075, 1.338, 7.845], [5.059, 8.904, 5.41], [7.426, 7.683, 5.574], [5.12, 8.367, 10.06], [0.89, 6.262, 11.47], [6.156, 0.513, 10.338], [7.141, 3.536, 12.998], [0.003, 4.905, 6.122], [1.467, 10.311, 6.872], [2.9, 5.617, 5.916], [6.392, 8.9, 7.715], [5.436, 4.038, 6.0], [3.978, 3.662, 11.997], [4.195, 0.683, 14.648], [8.312, 1.729, 10.24], [0.161, 3.307, 5.969], [8.515, 2.015, 5.796], [6.388, 4.529, 11.908], [8.686, 4.106, 13.172], [0.267, 1.298, 10.532], [2.684, 2.178, 10.106], [7.351, 10.098, 15.764], [6.057, 1.594, 9.115], [7.073, 1.446, 6.226], [10.377, 5.223, 7.721], [4.625, 1.343, 8.424], [3.629, 8.592, 6.08], [8.825, 5.066, 9.901], [6.535, 8.962, 6.076], [9.963, 1.967, 6.499], [4.356, 5.309, 8.34], [1.67, 1.323, 12.581], [9.2, 5.596, 5.401], [1.316, 7.841, 11.519], [3.317, 10.217, 10.188], [4.038, 9.052, 11.062], [9.442, 10.079, 9.024], [1.372, 5.433, 5.448], [4.016, 4.548, 5.329], [2.956, 5.472, 7.542], [5.168, 4.098, 7.616], [2.117, 0.875, 7.945], [3.148, 3.196, 15.261], [3.246, 7.139, 5.508], [9.157, 5.873, 8.574], [7.064, 2.008, 12.454], [4.361, 7.418, 23.671], [7.882, 5.653, 16.022], [0.864, 10.232, 23.626], [5.978, 9.76, 19.072], [4.401, 8.926, 20.046], [0.863, 3.612, 22.136], [4.364, 8.864, 22.149], [1.978, 1.187, 18.355], [6.116, 5.027, 21.654], [2.666, 4.967, 19.506], [0.069, 2.618, 16.284], [10.156, 9.33, 17.6], [4.363, 3.612, 22.138], [7.438, 6.044, 18.821], [5.94, 3.743, 17.673], [6.115, 10.277, 21.664], [0.862, 4.978, 23.611], [7.861, 10.232, 23.626], [7.865, 4.979, 23.611], [2.614, 5.026, 21.655], [10.061, 6.562, 16.774], [4.141, 6.167, 18.808], [0.686, 2.712, 18.297], [7.861, 2.174, 23.667], [7.888, 3.922, 20.073], [7.861, 7.419, 23.67], [6.446, 3.459, 14.446], [6.112, 6.274, 23.241], [8.191, 7.26, 17.323], [4.361, 2.172, 23.669], [0.863, 8.866, 22.151], [2.504, 5.008, 15.646], [9.672, 4.628, 16.047], [2.614, 2.498, 21.854], [9.613, 7.751, 21.86], [7.863, 8.865, 22.15], [9.612, 10.278, 21.67], [6.115, 4.636, 19.42], [6.112, 7.751, 21.858], [2.612, 10.278, 21.667], [9.612, 6.273, 23.241], [9.611, 1.031, 23.25], [2.613, 6.274, 23.241], [5.957, 8.158, 17.794], [9.382, 5.442, 19.612], [0.863, 2.174, 23.666], [9.634, 9.981, 19.501], [6.112, 1.027, 23.248], [7.995, 8.64, 15.997], [0.839, 7.697, 18.054], [4.304, 3.81, 20.038], [2.094, 7.023, 16.458], [0.929, 3.702, 20.037], [6.635, 0.152, 17.142], [9.744, 1.258, 18.686], [9.612, 2.499, 21.856], [4.367, 10.23, 23.623], [2.144, 4.215, 17.669], [4.364, 4.978, 23.612], [1.046, 6.249, 19.421], [9.406, 7.471, 19.037], [0.664, 4.892, 14.882], [4.142, 7.488, 17.306], [9.614, 5.026, 21.654], [6.111, 2.499, 21.855], [7.862, 3.613, 22.137], [2.614, 7.752, 21.859], [4.581, 0.677, 18.938], [2.846, 10.24, 19.477], [2.613, 1.029, 23.249], [2.694, 8.801, 18.039], [0.863, 7.418, 23.67], [6.061, 4.756, 15.889], [10.022, 10.467, 13.116], [9.717, 4.282, 18.039], [2.113, 8.132, 14.618], [10.243, 0.536, 16.446], [6.351, 9.872, 14.504], [1.065, 3.67, 11.563], [7.779, 9.407, 19.916], [2.357, 1.51, 14.47], [4.714, 1.818, 16.865], [0.92, 8.46, 12.965], [4.411, 5.886, 16.08], [2.771, 6.141, 13.894], [8.149, 10.118, 11.917], [1.231, 10.332, 15.117], [9.795, 4.786, 11.607], [2.585, 5.118, 12.148], [4.072, 8.619, 15.122], [0.939, 9.182, 19.971]]}, "structure_after_r2SCAN": {"cell_angstrom": [10.5, 10.5, 29.0], "elements": "O Si Si O Si Si O O O O O O O O Si Si O Si O O Si O Si O O O O O O O O O Si Si Si Si O Si O O O O O O O O O Si Si Si O O Si O Si Si Si O O Si O Si O O O O O O O O Si O O O O Hf O Hf Hf O O Hf O O Hf O O O O O O O O O Hf O O O O Hf Hf O Hf Hf Hf O O Hf O Hf O O Hf Hf Hf O Hf O Hf Hf O Hf O O O O O O O O O O O O Hf O O Hf O O Hf Hf O O In Sr O In In O O O In Sr O O O O O In In O O", "tags": "0011110101001001111010101000011110000011100111111000010001011110000010012121122121112112222211121212122112222122222112121111111221211112222112121111111111111111111", "positions_angstrom": [[3.792, 8.636, 7.716], [7.759, 6.128, 5.983], [9.594, 1.108, 9.421], [4.528, 9.462, 12.463], [10.381, 8.779, 8.905], [4.837, 9.845, 14.03], [2.529, 9.743, 5.787], [4.361, 5.082, 9.967], [0.84, 8.974, 7.59], [9.594, 7.408, 8.887], [9.82, 1.981, 8.119], [0.315, 0.647, 6.099], [0.679, 8.773, 10.328], [5.934, 2.507, 5.693], [5.158, 8.145, 8.457], [7.453, 0.806, 11.315], [8.79, 0.609, 14.828], [3.219, 0.988, 9.124], [2.96, 7.828, 11.154], [5.305, 6.587, 8.075], [1.526, 2.099, 11.159], [7.894, 6.068, 7.594], [5.256, 3.995, 10.937], [7.062, 10.428, 5.647], [5.959, 3.024, 9.866], [6.581, 5.103, 5.535], [7.075, 1.338, 7.845], [5.059, 8.904, 5.41], [7.426, 7.683, 5.574], [5.175, 8.396, 10.038], [0.963, 6.189, 11.223], [6.172, 0.526, 10.329], [7.261, 3.468, 12.969], [0.003, 4.905, 6.122], [1.467, 10.311, 6.872], [2.9, 5.617, 5.916], [6.392, 8.9, 7.715], [5.436, 4.038, 6.0], [4.08, 3.601, 11.956], [4.098, 0.667, 14.492], [8.364, 1.706, 10.247], [0.161, 3.307, 5.969], [8.515, 2.015, 5.796], [6.508, 4.482, 11.9], [8.813, 4.076, 13.189], [0.326, 1.232, 10.474], [2.708, 2.208, 10.058], [7.585, 10.148, 15.365], [6.061, 1.595, 9.105], [7.073, 1.446, 6.226], [10.377, 5.223, 7.721], [4.625, 1.343, 8.424], [3.629, 8.592, 6.08], [8.818, 5.063, 9.9], [6.535, 8.962, 6.076], [9.963, 1.967, 6.499], [4.356, 5.309, 8.34], [1.743, 1.3, 12.522], [9.2, 5.596, 5.401], [1.354, 7.761, 11.384], [3.31, 10.227, 10.147], [4.042, 9.051, 10.983], [9.415, 10.068, 8.977], [1.372, 5.433, 5.448], [4.016, 4.548, 5.329], [2.956, 5.472, 7.542], [5.168, 4.098, 7.616], [2.117, 0.875, 7.945], [3.473, 3.282, 14.88], [3.246, 7.139, 5.508], [9.157, 5.873, 8.574], [7.155, 1.958, 12.426], [4.65, 7.447, 23.209], [8.176, 5.878, 15.475], [1.153, 10.261, 23.164], [6.288, 9.841, 18.662], [4.694, 8.966, 19.584], [1.152, 3.641, 21.674], [4.653, 8.893, 21.687], [2.241, 1.208, 17.962], [6.405, 5.056, 21.192], [3.004, 4.965, 19.061], [0.636, 2.416, 15.709], [10.117, 9.172, 17.221], [4.652, 3.64, 21.676], [7.738, 6.035, 18.209], [6.232, 3.808, 17.316], [6.404, 10.306, 21.202], [1.152, 5.006, 23.149], [8.15, 10.26, 23.163], [8.155, 5.008, 23.149], [2.903, 5.055, 21.193], [10.344, 6.572, 16.354], [4.518, 6.172, 18.468], [1.031, 2.746, 17.771], [8.15, 2.203, 23.205], [8.168, 3.983, 19.61], [8.15, 7.447, 23.207], [6.602, 3.382, 14.43], [6.401, 6.303, 22.779], [8.539, 7.426, 16.913], [4.65, 2.201, 23.207], [1.152, 8.894, 21.689], [2.83, 5.058, 15.264], [9.88, 4.766, 15.484], [2.903, 2.526, 21.392], [9.902, 7.78, 21.397], [8.152, 8.894, 21.688], [9.901, 10.306, 21.207], [6.365, 4.781, 18.988], [6.401, 7.78, 21.396], [2.902, 10.307, 21.204], [9.901, 6.301, 22.779], [9.9, 1.059, 22.788], [2.902, 6.302, 22.779], [6.252, 8.237, 17.403], [9.69, 5.322, 19.081], [1.152, 2.203, 23.204], [9.895, 10.054, 19.098], [6.402, 1.055, 22.786], [8.161, 8.654, 15.423], [1.106, 7.702, 17.724], [4.6, 3.803, 19.599], [2.362, 6.984, 16.199], [1.131, 3.729, 19.546], [7.071, 0.186, 16.837], [10.032, 1.263, 18.165], [9.901, 2.528, 21.393], [4.656, 10.259, 23.161], [2.461, 4.207, 17.254], [4.653, 5.006, 23.149], [1.407, 6.237, 18.98], [9.716, 7.33, 18.702], [0.962, 4.887, 14.415], [4.425, 7.575, 16.968], [9.903, 5.055, 21.191], [6.4, 2.527, 21.393], [8.151, 3.642, 21.674], [2.903, 7.781, 21.397], [4.858, 0.707, 18.411], [3.157, 10.297, 19.031], [2.902, 1.057, 22.787], [2.927, 8.844, 17.648], [1.152, 7.447, 23.208], [6.391, 4.962, 15.635], [10.202, 10.306, 12.814], [9.966, 4.17, 17.405], [2.295, 8.188, 14.426], [10.381, 0.442, 16.099], [6.389, 10.159, 14.276], [1.094, 3.63, 11.498], [8.087, 9.373, 19.488], [2.303, 1.63, 14.461], [5.224, 1.907, 16.273], [0.956, 8.258, 12.858], [4.678, 5.968, 15.762], [3.065, 6.244, 13.582], [8.168, 10.032, 11.838], [1.38, 10.149, 14.886], [9.87, 4.774, 11.556], [2.667, 5.069, 11.964], [4.302, 8.618, 14.983], [1.189, 9.22, 19.5]]}, "run_times": ["melt and quench of 2 cells with the learned potential PET-MAD, 64 runs (163 atoms): 2,027 to 4,912 s each on 4 vCPUs (AMD EPYC, Intel Xeon).", "r²SCAN relaxation, 127 runs (163 atoms): 136 to 1,043 s each on 16 vCPUs (AMD EPYC, Intel Xeon).", "HSE06 single point, 4 runs (163 atoms): 420 to 833 s each on 16 vCPUs (AMD EPYC, Intel Xeon)."]}